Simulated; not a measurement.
{"material": "HfO2 with N on 3.12% of the anion sites and H on 3.12% of the anion sites, stress-free", "wanted": "its permittivity, stiffness and piezoelectric constants", "series": ["Fluorite oxides with 2 N on anion sites and 2 H on anion sites, in a cell of 32 formula units, stress-free: the host changes", "HfO2 with 2 N on anion sites and 2 X on anion sites, in a cell of 32 formula units, stress-free: the element X changes", "HfO2 with n N on anion sites and n H on anion sites, in a cell of 32 formula units, stress-free: the number n changes"], "method": "Plane-wave PAW DFT in our DFT code, at 0 K, in a neutral periodic cell of 32 formula units, Hf32O60N2H2, with a smooth cutoff centred at 570 eV (510 in HSE06). Structures were searched with the learned potential PET-MAD, and relaxed on the forces of r²SCAN+rVV10. Vacancies and guest anions are on the lowest sites that a search of each stress-free phase found. The search for the tetragonal phase leans against forms in which Hf and Zr lose their eighth bond, so such a form can lie lower. The cell's edges are relaxed and its angles held, but for the monoclinic one. Values in r²SCAN, PBEsol, LDA and HSE06 are each relaxed again in that functional, on its own lattice. Gaps are between the last filled and the first empty level on four k-points that include Γ, after a search for lower electronic states. Optical permittivities and Born charges are by perturbation theory, on k-points that our DFT code refines. The ions' harmonic response, the stiffness and the Berry phases are by finite differences on the k-point (¼, ¼, ¼), and in HSE06 on those four points.", "definitions": "Permittivities are relative and at fixed strain, stiffnesses are at fixed field, and piezoelectric constants are the proper ones. All are those of one domain, with no part from moving walls, hopping defects or a change of phase. Axes 1, 2 and 3 are x, y and z, which lie along or near each cell's a, b and c. In the polar phase a is the long axis, and c points along the polarisation as counted from the fluorite structure. The tetragonal phase has a cell like the fluorite's, and its fourfold axis is that of its largest shift, which is usually a. d33f is along c, with the plane across it clamped. A mean is a third of the trace. The effective polar frequency is that at which one vibration with all the Born charges' strength would give the ions' part of the permittivity. The shifts are means along axis 3, for a field or a strain along it, and linearity is tested only there. Coordinations are Hoppe's effective ones.", "known_errors": ["Mean errors of r²SCAN+rVV10 against measurements at room temperature, with marks that were set beforehand: monoclinic and polar fluorites' static permittivity, 17% on 4 values (mark 25%); bulk yttria-stabilised zirconia's static permittivity, 21% on 4 values (mark 20%) and 44% on 1 change with doping, which misses; doped tetragonal and cubic films' static permittivity, 41% on 6 values (mark 25%), which misses; yttria-stabilised zirconia's optical permittivity, 9% on 1 value (mark 10%).", "For HfO2 and its alloys alone, the sizes were off by these amounts: static permittivity −31 to +145% (8 values).", "For ZrO2 and its alloys alone, the sizes were off by these amounts: static permittivity −11 to +27% (6 values); optical permittivity +9% (1 value).", "Laboratories differ by up to about half on these permittivities. Stiffnesses, piezoelectric constants, strained films and uncompensated vacancies weren't checked against measurements.", "Against denser k-meshes, in one or two doped cells, the semilocal permittivities, stiffnesses and e33 moved by 0.2% at most, and the shears' e by under 2%, but the one k-point splits tetragonal HfO2's two equal principal values by up to 6%.", "In 16 polar cells VASP, along our DFT code's patterns of shifts, differed on average by 2.9% in the ions' part of ε33, 3.7% in e33 and 0.6% in C33.", "In 3 doped hafnias, the standard deviation between two or three quasi-random arrangements was 0 to 2% in the monoclinic phase's mean static permittivity, 1 to 5% in the polar one's, 18 to 39% in the tetragonal one's and 7 to 43% in e33.", "In 5 doped zirconias, the standard deviation between two or three quasi-random arrangements was 0 to 1% in the monoclinic phase's mean static permittivity, 1 to 10% in the polar one's, 2 to 7% in the tetragonal one's and 3 to 32% in e33."], "doubts": ["Some of these results are doubtful; see the notes after them."], "phases": {"polar orthorhombic (Pca2₁)": {"mean_static_permittivity": {"r²SCAN+rVV10": 20.7, "r²SCAN": 21.3, "PBEsol": 22.0, "LDA": 20.9, "HSE06": 20.5}, "static_permittivity_11_22_33": {"r²SCAN+rVV10": [18.7, 21.7, 21.8], "r²SCAN": [19.2, 22.4, 22.4], "PBEsol": [19.9, 23.4, 22.6], "LDA": [19.0, 22.3, 21.4], "HSE06": [18.4, 21.4, 21.7]}, "mean_optical_permittivity": {"r²SCAN+rVV10": 4.85, "r²SCAN": 4.82, "PBEsol": 5.27, "LDA": 5.3, "HSE06": 4.53}, "e33_C_per_m2": {"r²SCAN+rVV10": -1.08, "r²SCAN": -0.97, "PBEsol": -1.04, "LDA": -1.17, "HSE06": -0.99}, "e31_C_per_m2": {"r²SCAN+rVV10": -1.42, "r²SCAN": -1.66, "PBEsol": -1.38, "LDA": -1.13, "HSE06": -1.66}, "e32_C_per_m2": {"r²SCAN+rVV10": -1.35, "r²SCAN": -1.35, "PBEsol": -1.29, "LDA": -1.26, "HSE06": -1.29}, "e15_C_per_m2": {"r²SCAN+rVV10": -0.23, "r²SCAN": -0.29, "PBEsol": -0.22, "LDA": -0.16, "HSE06": -0.3}, "e24_C_per_m2": {"r²SCAN+rVV10": 0.56, "r²SCAN": 0.55, "PBEsol": 0.6, "LDA": 0.62, "HSE06": 0.47}, "d33_pm_per_V": {"r²SCAN+rVV10": -1.3, "r²SCAN": -0.8, "PBEsol": -1.2, "LDA": -1.7, "HSE06": -0.9}, "d31_pm_per_V": {"r²SCAN+rVV10": -2.4, "r²SCAN": -3.3, "PBEsol": -2.4, "LDA": -1.4, "HSE06": -3.5}, "d32_pm_per_V": {"r²SCAN+rVV10": -2.0, "r²SCAN": -1.8, "PBEsol": -2.0, "LDA": -1.9, "HSE06": -1.6}, "d15_pm_per_V": {"r²SCAN+rVV10": -2.4, "r²SCAN": -3.2, "PBEsol": -2.5, "LDA": -1.6, "HSE06": -3.3}, "d24_pm_per_V": {"r²SCAN+rVV10": 6.0, "r²SCAN": 6.0, "PBEsol": 7.0, "LDA": 6.9, "HSE06": 5.1}, "d33f_pm_per_V": {"r²SCAN+rVV10": -2.6, "r²SCAN": -2.32, "PBEsol": -2.62, "LDA": -2.82, "HSE06": -2.35}, "C11_C22_C33_GPa": {"r²SCAN+rVV10": [410, 413, 415], "r²SCAN": [390, 411, 416], "PBEsol": [392, 393, 396], "LDA": [427, 413, 412], "HSE06": [385, 417, 420]}, "C23_C13_C12_GPa": {"r²SCAN+rVV10": [137, 122, 156], "r²SCAN": [135, 114, 147], "PBEsol": [133, 121, 152], "LDA": [143, 136, 170], "HSE06": [135, 110, 144]}, "C44_C55_C66_GPa": {"r²SCAN+rVV10": [93, 96, 134], "r²SCAN": [91, 90, 130], "PBEsol": [85, 89, 127], "LDA": [90, 98, 136], "HSE06": [93, 89, 129]}, "Hill_bulk_and_shear_moduli_GPa": {"r²SCAN+rVV10": [230, 117], "r²SCAN": [223, 115], "PBEsol": [221, 110], "LDA": [239, 116], "HSE06": [222, 116]}, "gap_eV": {"r²SCAN+rVV10": 4.47, "r²SCAN": 4.51, "PBEsol": 3.97, "LDA": 3.91, "HSE06": 5.54}, "lattice_constants_A": {"r²SCAN+rVV10": [5.226, 5.02, 5.056], "r²SCAN": [5.241, 5.032, 5.071], "PBEsol": [5.222, 5.02, 5.054], "LDA": [5.176, 4.98, 5.01], "HSE06": [5.239, 5.037, 5.073]}, "what_explains_them_in_r²SCAN+rVV10": {"volume_per_cation_site_A3": 33.16, "density_g_per_cm3": 10.486, "by_element": {"Hf": {"coordination": 6.8, "bond_A": 2.132, "bader_charge_e": 2.71, "mean_born_charge_e": 5.16, "shift_against_O_pm_per_MV_per_cm": 0.68, "shift_against_O_pm_per_percent_of_strain": -0.88}, "O": {"coordination": 3.4, "bond_A": 2.131, "bader_charge_e": -1.37, "mean_born_charge_e": -2.61}, "N": {"coordination": 3.9, "bond_A": 2.097, "bader_charge_e": -1.7, "mean_born_charge_e": -3.19, "shift_against_O_pm_per_MV_per_cm": 0.38, "shift_against_O_pm_per_percent_of_strain": -0.83}, "H": {"coordination": 2.9, "bond_A": 2.193, "bader_charge_e": -0.66, "mean_born_charge_e": -1.04, "shift_against_O_pm_per_MV_per_cm": -0.73, "shift_against_O_pm_per_percent_of_strain": 0.51}}, "largest_shear_stress_that_the_held_shape_leaves_GPa": 0.7, "anions'_mean_polar_shift_A": 0.279, "vacancies'_and_guest_anions'_sites": [{"what": "N", "bonded_sites": ["Hf", "Hf", "Hf", "Hf"]}, {"what": "H", "bonded_sites": ["Hf", "Hf", "Hf"]}, {"what": "N", "bonded_sites": ["Hf", "Hf", "Hf", "Hf"]}, {"what": "H", "bonded_sites": ["Hf", "Hf", "Hf"]}], "effective_polar_frequency_per_cm": 325, "ions'_part_of_the_permittivity_33": {"linear": 17.0, "between fields of ±1 MV/cm": 17.0}, "with_the_ions_clamped": {"e33_C_per_m2": 0.59, "C33_GPa": 453}, "ions'_part_of_e33_C_per_m2": {"linear": -1.67, "between strains of ±0.5%": -1.68}}}, "tetragonal (P4₂/nmc)": {"mean_static_permittivity": {"r²SCAN+rVV10": 82.3, "r²SCAN": 44.0, "PBEsol": 82.3, "LDA": 54.0, "HSE06": 41.3}, "static_permittivity's_principal_values": {"r²SCAN+rVV10": [18.2, 90.7, 137.8], "r²SCAN": [19.0, 46.8, 66.1], "PBEsol": [19.5, 99.5, 127.8], "LDA": [19.6, 69.0, 73.2], "HSE06": [19.1, 35.9, 68.9]}, "mean_optical_permittivity": {"r²SCAN+rVV10": 4.9, "r²SCAN": 4.83, "PBEsol": 5.34, "LDA": 5.39, "HSE06": 4.54}, "Hill_bulk_and_shear_moduli_GPa": {"r²SCAN+rVV10": [203, 66]}, "gap_eV": {"r²SCAN+rVV10": 4.38, "r²SCAN": 4.33, "PBEsol": 3.86, "LDA": 3.74, "HSE06": 5.39}, "lattice_constants_A": {"r²SCAN+rVV10": [5.167, 5.047, 5.046], "r²SCAN": [5.197, 5.069, 5.072], "PBEsol": [5.157, 5.045, 5.044], "LDA": [5.093, 5.003, 5.003], "HSE06": [5.198, 5.065, 5.077]}, "share_of_Hf_and_Zr_with_eight_bonds_of_those_that_vacancies_allow": {"r²SCAN+rVV10": 1.0, "r²SCAN": 0.56, "PBEsol": 1.0, "LDA": 1.0, "HSE06": 0.44}, "what_explains_them_in_r²SCAN+rVV10": {"volume_per_cation_site_A3": 32.9, "density_g_per_cm3": 10.571, "by_element": {"Hf": {"coordination": 6.6, "bond_A": 2.137, "bader_charge_e": 2.72, "mean_born_charge_e": 5.25, "shift_against_O_pm_per_MV_per_cm": 26.98}, "O": {"coordination": 3.3, "bond_A": 2.14, "bader_charge_e": -1.37, "mean_born_charge_e": -2.66}, "H": {"coordination": 2.3, "bond_A": 2.048, "bader_charge_e": -0.62, "mean_born_charge_e": -0.94, "shift_against_O_pm_per_MV_per_cm": -31.22}, "N": {"coordination": 3.8, "bond_A": 2.119, "bader_charge_e": -1.77, "mean_born_charge_e": -3.32, "shift_against_O_pm_per_MV_per_cm": -25.16}}, "anions'_mean_tetragonal_shift_along_a_b_c_A": [0.26, 0.0, 0.0], "vacancies'_and_guest_anions'_sites": [{"what": "H", "bonded_sites": ["Hf", "Hf", "Hf", "Hf"]}, {"what": "N", "bonded_sites": ["Hf", "Hf", "Hf", "Hf"]}, {"what": "N", "bonded_sites": ["Hf", "Hf", "Hf", "Hf"]}, {"what": "H", "bonded_sites": ["Hf", "Hf", "Hf", "Hf"]}], "effective_polar_frequency_per_cm": 148, "ions'_part_of_the_permittivity_33": {"linear": 105.1, "between fields of ±1 MV/cm": 667.3}}}, "monoclinic (P2₁/c)": {"mean_static_permittivity": {"r²SCAN+rVV10": 17.1, "r²SCAN": 17.5, "PBEsol": 18.0, "LDA": 17.2, "HSE06": 16.8}, "static_permittivity's_principal_values": {"r²SCAN+rVV10": [14.5, 18.0, 18.7], "r²SCAN": [14.9, 18.4, 19.1], "PBEsol": [15.3, 18.9, 19.9], "LDA": [14.6, 18.1, 19.1], "HSE06": [14.6, 17.6, 18.3]}, "mean_optical_permittivity": {"r²SCAN+rVV10": 4.68, "r²SCAN": 4.65, "PBEsol": 5.07, "LDA": 5.1, "HSE06": 4.36}, "Hill_bulk_and_shear_moduli_GPa": {"r²SCAN+rVV10": [213, 103]}, "gap_eV": {"r²SCAN+rVV10": 4.3, "r²SCAN": 4.33, "PBEsol": 3.75, "LDA": 3.67, "HSE06": 5.29}, "lattice_constants_A": {"r²SCAN+rVV10": [5.278, 5.104, 5.17], "r²SCAN": [5.3, 5.123, 5.173], "PBEsol": [5.279, 5.107, 5.166], "LDA": [5.23, 5.061, 5.129], "HSE06": [5.303, 5.134, 5.169]}, "what_explains_them_in_r²SCAN+rVV10": {"angles_deg": [90.0, 90.0, 99.6], "volume_per_cation_site_A3": 34.32, "density_g_per_cm3": 10.132, "by_element": {"Hf": {"coordination": 6.7, "bond_A": 2.126, "bader_charge_e": 2.7, "mean_born_charge_e": 5.09, "shift_against_O_pm_per_MV_per_cm": 0.49}, "O": {"coordination": 3.4, "bond_A": 2.126, "bader_charge_e": -1.36, "mean_born_charge_e": -2.58}, "N": {"coordination": 4.0, "bond_A": 2.133, "bader_charge_e": -1.77, "mean_born_charge_e": -3.19, "shift_against_O_pm_per_MV_per_cm": 0.09}, "H": {"coordination": 2.8, "bond_A": 2.127, "bader_charge_e": -0.63, "mean_born_charge_e": -0.91, "shift_against_O_pm_per_MV_per_cm": -0.12}}, "vacancies'_and_guest_anions'_sites": [{"what": "N", "bonded_sites": ["Hf", "Hf", "Hf", "Hf"]}, {"what": "H", "bonded_sites": ["Hf", "Hf", "Hf"]}, {"what": "N", "bonded_sites": ["Hf", "Hf", "Hf", "Hf"]}, {"what": "H", "bonded_sites": ["Hf", "Hf", "Hf"]}], "effective_polar_frequency_per_cm": 360, "ions'_part_of_the_permittivity_33": {"linear": 13.2, "between fields of ±1 MV/cm": 13.2}}}}, "changes": {"from": "HfO2, stress-free", "the polar phase's mean static permittivity": {"r²SCAN+rVV10": -0.2, "r²SCAN": -0.3, "PBEsol": -0.3, "LDA": -0.2, "HSE06": -0.3, "methods_agree_on_the_sign": "too close to tell"}, "the polar phase's e33, in C/m²": {"r²SCAN+rVV10": 0.32, "r²SCAN": 0.3, "PBEsol": 0.3, "LDA": 0.3, "HSE06": 0.31, "methods_agree_on_the_sign": "yes"}, "the polar phase's d33 with its plane clamped, in pm/V": {"r²SCAN+rVV10": 0.82, "r²SCAN": 0.78, "PBEsol": 0.8, "LDA": 0.82, "HSE06": 0.76, "methods_agree_on_the_sign": "yes"}, "the tetragonal phase's mean static permittivity": {"r²SCAN+rVV10": 2.7, "r²SCAN": -78.1, "PBEsol": -3.1, "LDA": -2.2, "HSE06": -40.0, "methods_agree_on_the_sign": "no"}, "the monoclinic phase's mean static permittivity": {"r²SCAN+rVV10": -0.2, "r²SCAN": -0.1, "PBEsol": -0.2, "LDA": -0.3, "HSE06": -0.2, "methods_agree_on_the_sign": "too close to tell"}}, "r²SCAN+rVV10_structure_of_the_polar_phase": {"cell_A": [[10.452, 0.0, 0.0], [0.0, 10.041, 0.0], [0.0, 0.0, 10.112]], "fractional_positions": {"Hf": "0.9846 0.9923 0.9995; 0.9841 0.9908 0.5009; 0.0159 0.7575 0.7497; 0.0167 0.7584 0.2513; 0.9827 0.4909 0.9995; 0.9821 0.4897 0.5014; 0.0093 0.2625 0.7439; 0.0157 0.2599 0.2503; 0.7671 0.9912 0.7488; 0.7668 0.9930 0.2518; 0.7356 0.7630 0.0056; 0.7345 0.7595 0.4992; 0.7714 0.4805 0.7443; 0.7660 0.4918 0.2500; 0.7325 0.2586 0.0019; 0.7350 0.2603 0.5021; 0.4827 0.9909 0.9995; 0.4821 0.9897 0.5014; 0.5093 0.7625 0.7439; 0.5157 0.7599 0.2503; 0.4846 0.4923 0.9995; 0.4841 0.4908 0.5009; 0.5159 0.2575 0.7497; 0.5167 0.2584 0.2513; 0.2714 0.9805 0.7443; 0.2660 0.9918 0.2500; 0.2325 0.7586 0.0019; 0.2350 0.7603 0.5021; 0.2671 0.4912 0.7488; 0.2668 0.4930 0.2518; 0.2356 0.2630 0.0056; 0.2345 0.2595 0.4992", "O": "0.8651 0.8541 0.8747; 0.8834 0.8542 0.6254; 0.8679 0.8557 0.3750; 0.8823 0.8549 0.1252; 0.9281 0.5911 0.8221; 0.8170 0.5944 0.5726; 0.9321 0.5906 0.3197; 0.8148 0.5896 0.0679; 0.8670 0.3532 0.8789; 0.8669 0.3547 0.3717; 0.8830 0.3561 0.1248; 0.9386 0.0881 0.8173; 0.8161 0.0865 0.5674; 0.9350 0.0899 0.3187; 0.8171 0.0894 0.0690; 0.6169 0.8876 0.8743; 0.6356 0.8929 0.6257; 0.6167 0.8955 0.3752; 0.6331 0.8970 0.1257; 0.5699 0.6577 0.5724; 0.6836 0.6619 0.3177; 0.5674 0.6621 0.0655; 0.6183 0.3958 0.8740; 0.6287 0.3952 0.6247; 0.6180 0.3956 0.3753; 0.6319 0.3959 0.1249; 0.6828 0.1578 0.8221; 0.5680 0.1583 0.5731; 0.6839 0.1613 0.3173; 0.5648 0.1608 0.0694; 0.3670 0.8532 0.8789; 0.3669 0.8547 0.3717; 0.3830 0.8561 0.1248; 0.4386 0.5881 0.8173; 0.3161 0.5865 0.5674; 0.4350 0.5899 0.3187; 0.3171 0.5894 0.0690; 0.3651 0.3541 0.8747; 0.3834 0.3542 0.6254; 0.3679 0.3557 0.3750; 0.3823 0.3549 0.1252; 0.4281 0.0911 0.8221; 0.3170 0.0944 0.5726; 0.4321 0.0906 0.3197; 0.3148 0.0896 0.0679; 0.1183 0.8958 0.8740; 0.1287 0.8952 0.6247; 0.1180 0.8956 0.3753; 0.1319 0.8959 0.1249; 0.1828 0.6578 0.8221; 0.0680 0.6583 0.5731; 0.1839 0.6613 0.3173; 0.0648 0.6608 0.0694; 0.1169 0.3876 0.8743; 0.1356 0.3929 0.6257; 0.1167 0.3955 0.3752; 0.1331 0.3970 0.1257; 0.0699 0.1577 0.5724; 0.1836 0.1619 0.3177; 0.0674 0.1621 0.0655", "N": "0.8799 0.3548 0.6254; 0.3799 0.8548 0.6254", "H": "0.6870 0.6595 0.8242; 0.1870 0.1595 0.8242"}}, "notes_on_the_results": {"doubts": ["In r²SCAN and HSE06 the tetragonal cell has distorted with the cell's own period, and only 44 to 56% of the Hf and Zr that could have eight bonds keep them. That can halve its permittivity. The other methods are in a less distorted form.", "The tetragonal phase's ions don't respond linearly to fields of ±1 MV/cm in r²SCAN+rVV10, so its linear values may hold only for much smaller ones.", "The methods disagree widely on the tetragonal phase's mean static permittivity: from 41.3 to 82.3."]}, "run_times": ["one phase's search with PET-MAD, and its r²SCAN+rVV10 relaxations in our DFT code, 6 runs (96 atoms): 978 to 7,026 s each on 8 vCPUs (Intel Xeon).", "r²SCAN+rVV10 relaxations and responses to fields and strains, for 3 phases, in our DFT code (96 atoms): 6,174 s on 16 vCPUs (AMD EPYC).", "the phases relaxed again in r²SCAN, in our DFT code, with steps from PET-MAD (96 atoms): 389 s on 8 vCPUs (Intel Xeon).", "r²SCAN relaxations and responses to fields and strains, for 3 phases, in our DFT code (96 atoms): 1,964 s on 16 vCPUs (AMD EPYC).", "the phases relaxed again in PBEsol, in our DFT code, with steps from PET-MAD (96 atoms): 136 s on 8 vCPUs (AMD EPYC).", "PBEsol relaxations and responses to fields and strains, for 3 phases, in our DFT code (96 atoms): 2,443 s on 16 vCPUs (Intel Xeon).", "the phases relaxed again in LDA, in our DFT code, with steps from PET-MAD (96 atoms): 342 s on 8 vCPUs (Intel Xeon).", "LDA relaxations and responses to fields and strains, for 3 phases, in our DFT code (96 atoms): 3,353 s on 16 vCPUs (Intel Xeon).", "HSE06 relaxations and responses to fields and strains, for 3 phases, in our DFT code (96 atoms): 530 s on one H100."]}